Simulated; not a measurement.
{"formula": "Hg2CdSeS2", "space_group": "Cmc2_1", "property": "Pockels effect", "method": {"name": "r²SCAN perturbation theory for χ⁽²⁾, the Raman tensors and the Born charges, and r²SCAN+rVV10 finite displacements for the vibrations at Γ, in a clamped cell at 0 K and at low optical frequency", "program": "The DFT code, with our own scripts for combining those by Veithen, Gonze and Ghosez's formula", "known_error": "The error of these figures isn't known, since our tests against measurement counted no such run."}, "notes": ["The values leave out spin–orbit coupling."], "caution": "Some of these results are doubtful; see the notes after them.", "structure": {"cell": {"a": 12.642, "b": 7.3, "c": 6.891}, "sites": [["Hg", "8b", 0.1714, 0.1621, 0], ["Cd", "4a", 0, 0.3235, 0.4831], ["Se", "4a", 0, 0.3321, 0.8667], ["S", "8b", 0.1674, 0.1657, 0.371]], "relaxed_in": "r²SCAN+rVV10", "starting_structure": "a calculated one from the Alexandria database"}, "values": {"largest_r_pm_per_V": null, "largest_n3r_pm_per_V": null, "largest_n3r_over_the_permittivity_along_the_field_pm_per_V": null}, "ground_state": {"method": "r²SCAN+rVV10", "program": "dft", "energy_above_hull_meV_per_atom": 43, "magnetic_order": "none"}, "notes_on_the_results": {"notes": ["This run failed a check, so its figures are only in these notes, as calculated, and aren't given as values. In r²SCAN+rVV10 the gap is only 0.25 eV, under our limit of 0.3 eV, below which a response of third order may be far off. In r²SCAN+rVV10 the least direct gap is only 0.25 eV, under our limit of 0.7 eV, below which a response of third order depends strongly on the gap, and may not be converged. In r²SCAN+rVV10 the least direct gap is only 0.25 eV, under our limit of 0.3 eV, below which the response to a field may not be converged.", "The electrons' response keeps r²SCAN's own gap, which is about 0.3 eV on its k-mesh, though a mesh can miss the band edges. The cell is clamped, as above its acoustic resonances, so the part that a piezoelectric strain adds is left out.", "r in pm/V, with its electrons' and its ions' parts in brackets, and x, y and z along a, b and c: r₃₃ = −18.6 (−10.8, −7.78), r₅₁ = +2.85 (−0.28, +3.12), r₂₃ = +0.96 (−0.77, +1.74), r₄₂ = +0.87 (−0.78, +1.65), r₁₃ = +0.51 (−0.28, +0.79), and symmetry gives the rest.", "The largest coefficient for any polarisation of the light and direction of the field is 18.6 pm/V, for light polarised along c and a field along c. The clamped permittivity along that field is 16.7.", "Of that coefficient, taken as positive, the electrons give +10.8 pm/V and the ions +7.78. The ions' largest parts come from the vibrations at 159 cm⁻¹ (+2.90 pm/V, with its kinetic energy 64% on Se and 22% on Cd), 213 cm⁻¹ (+1.96 pm/V, with 74% on S and 18% on Se) and 43 cm⁻¹ (+1.49 pm/V, with 55% on Cd, 23% on Hg and 22% on Se).", "The electrons' refractive index n at low frequency is 2.970 for light polarised along a, 3.000 along b and 2.983 along c. A field E changes the refractive index n by −n³rE/2.", "The product n³r reaches 494 pm/V, for about the same light and field as r.", "The ratio of n³r to the clamped permittivity along the field reaches 29.6 pm/V, for about the same light and field as r.", "The remaining notes are on the crystal's structure and ground state.", "In r²SCAN+rVV10, a gap as narrow as this crystal's is often half the real one, or less."]}, "run_times": {"this_property": ["r²SCAN DFPT Raman tensors and χ⁽²⁾ with their ground state (12 atoms, 4×4×4 k-mesh, 8×8×8 k-mesh for the density and further k-points of its own for the field's response): 27 min on 16 vCPUs (AMD EPYC).", "r²SCAN+rVV10 finite-difference Γ-point phonons with their ground state (12 atoms, 120 k-points): 4.2 min on 16 vCPUs (AMD EPYC).", "r²SCAN DFPT permittivity and Born charges with their ground state (12 atoms, 120 k-points, further k-points of its own for the field's response): 14 min on 4 vCPUs (Intel Xeon 6975P-C).", "Together these used 9.1 vCPU-hours."]}}